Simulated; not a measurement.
{"formula": "K2NdPmTe4", "space_group": "P2/m", "property": "electric field gradients and quadrupole couplings", "method": {"name": "r²SCAN+rVV10", "program": "our DFT code", "known_error": "In our tests on 74 crystals, 83 quadrupole couplings of various elements lay typically 10% from the measured ones, and within 25% four times in five, though small ones can be far off."}, "notes": ["The gradients are for atoms at rest. Vzz is the tensor's principal value of largest size. A coupling is the size of eQVzz/h, for the isotope's tabulated quadrupole moment Q (Stone, IAEA, INDC(NDS)-0833, 2021). A site's number counts its element's sites in the structure's order.", "Spin–orbit coupling is left out, which can move the gradients at and beside Te. In our tests it moved some heavy elements' by next to nothing, and Bi's in Bi₂Se₃ by over half.", "Any hyperfine field from the 4f moments of Nd and Pm is left out.", "The remaining notes are on the crystal's structure and ground state.", "Nd and Pm are calculated as trivalent, with their 4f electrons held in the core, so those moments and levels are left out. Their PAW files are pslibrary's, regenerated with an added f projector that was set by agreement with VASP.", "The gap in r²SCAN+rVV10 is typically 20 to 30% too narrow, by our tests.", "With spin–orbit coupling a gap in r²SCAN+rVV10 is usually too narrow, so it needn't be nearer the real one than the gap without.", "The ground state's values with spin–orbit coupling are our DFT code's without it, plus the changes that VASP finds in r²SCAN, since our DFT code can't add it with our PAW files that hold 4f electrons in the core."], "caution": "The crystal's structure or ground state is in some doubt; see the notes after the results.", "structure": {"cell": {"a": 7.914, "b": 4.569, "c": 8.529, "beta": 108.01}, "sites": [["K", "1a", 0, 0, 0], ["K", "1e", 0.5, 0.5, 0], ["Nd", "1f", 0, 0.5, 0.5], ["Pm", "1g", 0.5, 0, 0.5], ["Te", "2m", 0.2408, 0, 0.7182], ["Te", "2n", 0.2623, 0.5, 0.2826]], "relaxed_in": "r²SCAN+rVV10", "starting_structure": "a calculated one from the Alexandria database"}, "values": {"sites": {"K1": {"Vzz_1e21_V_per_m2": -0.69, "asymmetry": 0.03, "Vzz_axis": "at 49° to its shortest bond (to Te)", "isotope": "39K", "quadrupole_coupling_size_MHz": 1.0, "highest_NQR_line_MHz": 0.501}, "K2": {"Vzz_1e21_V_per_m2": -0.7, "asymmetry": 0.03, "Vzz_axis": "at 49° to its shortest bond (to Te)", "isotope": "39K", "quadrupole_coupling_size_MHz": 1.03, "highest_NQR_line_MHz": 0.513}, "Nd": {"Vzz_1e21_V_per_m2": null}, "Pm": {"Vzz_1e21_V_per_m2": null}, "Te1": {"Vzz_1e21_V_per_m2": 0.43, "asymmetry": 0.36}, "Te2": {"Vzz_1e21_V_per_m2": -0.44, "asymmetry": 0.78}}}, "ground_state": {"method": "r²SCAN+rVV10", "program": "our DFT code", "energy_above_hull_meV_per_atom": 0, "magnetic_order_without_4f_moments": "none"}, "notes_on_the_results": {"notes": ["In 10²¹ V/m², Vzz comes out as +0.39 (asymmetry 0.43) at Nd and +0.26 (asymmetry 0.36) at Pm. That isn't given as a value, since the 4f electrons are frozen as a round shell, which leaves out their own gradient.", "The remaining notes are on the crystal's structure and ground state.", "The ground state's band edges weren't searched for again with spin–orbit coupling, so its gap with that may be too wide."]}, "run_times": {"this_property": ["Our DFT code, r²SCAN+rVV10 single point with electric field gradients (8 atoms, 140 k-points): 34 s on 4 vCPUs (Intel Xeon)."]}}